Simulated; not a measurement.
{"formula": "Ba2YS3", "space_group": "P-3m1", "property": "relaxed structure and formation energy", "method": {"name": "r²SCAN+rVV10", "program": "dft"}, "notes": ["A learned potential took the relaxation's first steps, and DFT finished it. No distortion of lower symmetry was looked for, except any that an order of spins or orbitals brings, so the crystal may be unstable against one.", "The hull is built from a list of measured and predicted phases of these elements, in the same method. Most of those were relaxed by a learned potential and then loosely by DFT, which in a few left the potential's cell as it was.", "In our tests the cohesive energies of 22 transition metals missed by 0.4 eV per atom on average, and a compound carries its elements' errors in proportion.", "The states at the Fermi level are averaged over about 0.1 eV.", "A label such as S1 counts that element's sites, in the structure's order.", "The formation energy is relative to bcc Ba, hcp Y (ferromagnetic in r²SCAN+rVV10, unlike the real metal; the moments lower that metal by about 40 meV per Y atom) and orthorhombic S₈.", "Our list of phases has no other structure of this formula, so none was compared."], "values": {"formation_energy_eV_per_atom": -2.367, "energy_above_hull_meV_per_atom": 35, "cohesive_energy_eV_per_atom": 5.37, "band_gap_eV": 0.0, "states_at_fermi_level_per_eV_per_atom": 0.27, "unenhanced_sommerfeld_coefficient_mJ_per_K2_per_mol_of_atoms": 0.63, "density_g_per_cm3": 4.6, "volume_Å3_per_atom": 27.67, "magnetic_order": "none", "dimensions_of_bonding": 3, "is_polar": false, "nearest_neighbours_Å": {"Y–S": 2.83, "Ba–S": 3.09}, "neighbours": {"Ba": "6 S (3 at 3.09 and 3 at 3.18 Å) [BaS₆ octahedron, angles 83 to 96°]", "Y": "6 S at 2.83 Å [YS₆ octahedron, angles 84 to 96°]", "S1": "6 Ba at 3.09 Å", "S2": "3 Y at 2.83 Å and 3 Ba at 3.18 Å"}, "lowest_mixture_of_other_formulas": [{"formula": "BaS", "space_group": "Fm-3m", "share_of_atoms": 0.667, "formation_energy_eV_per_atom": -2.448, "structure_is_from": "the Materials Project"}, {"formula": "YS", "space_group": "Fm-3m", "share_of_atoms": 0.333, "formation_energy_eV_per_atom": -2.308, "structure_is_from": "the Materials Project"}], "energy_above_that_mixture_meV_per_atom": 35}, "structure": {"cell": {"a": 4.206, "c": 10.838}, "sites": [["Ba", "2d", "1/3", "2/3", 0.3232], ["Y", "1a", 0, 0, 0], ["S", "1b", 0, 0, 0.5], ["S", "2d", "1/3", "2/3", 0.8656]], "relaxed_in": "r²SCAN+rVV10", "before_relaxation": {"source": "a calculated one from the Open Quantum Materials Database", "space_group": "P-3m1", "cell": {"a": 4.248, "c": 10.874}, "sites": [["Ba", "2d", "1/3", "2/3", 0.3226], ["Y", "1a", 0, 0, 0], ["S", "1b", 0, 0, 0.5], ["S", "2d", "1/3", "2/3", 0.8664]]}}, "notes_on_the_results": {"notes": ["Through its 6 S, Ba shares edges with 9 Ba and 3 Y, and corners with 3 Ba (Ba–S–Ba 180°) and 3 Y. Through its 6 S, Y shares edges with 6 Ba and 6 Y, and corners with 6 Ba.", "No lower state came from starting with parallel or opposed spins."], "on_the_method": {"known_error": "On compounds with a large volume per atom in our tests, it missed measured formation enthalpies by 0.06 eV per atom and volumes by 1.7% on average. Its competing phases and elements may have used any of our builds. Put on one zero, their energies agreed within 0.13 meV per atom in nine of ten, but about one magnetic run in fifty ended in another state."}}, "run_times": {"relaxation_and_ground_state": ["The learned potential PET-MAD, first guess at the structure, which DFT may not use (6 atoms): 13 s on 4 vCPUs (Intel Xeon).", "r²SCAN+rVV10 single point, 7 runs (6 atoms): from 12 s (81 k-points, spin-polarised) to 21 s (576 k-points) on 4 vCPUs (Intel Xeon), summing to 1.7 min.", "r²SCAN+rVV10 single point, 3 runs (12 atoms, 144 k-points, spin-polarised, light settings): 5 to 17 s each on 16 vCPUs (Intel Xeon), summing to 31 s.", "r²SCAN+rVV10 relaxation (6 atoms, 243 k-points, 5 steps): 9 s on 16 vCPUs (Intel Xeon).", "r²SCAN+rVV10 single point with band energies (6 atoms, 400 k-points, bands at 166 k-points): 9 s on 16 vCPUs (Intel Xeon).", "Together these used 21 vCPU-minutes."]}}